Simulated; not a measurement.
{"formula": "GaVO4", "space_group": "Cmcm", "property": "point defect", "of": {"defect": "Mg on Ga's site"}, "method": {"name": "r²SCAN supercell at one k-point, searched from several starting structures in PBEsol, corrected for its size, and set against HSE06's band edges", "program": "VASP 6.6.1, with our DFT code for the band edges and the permittivity, and pydefect 0.10.1 for the correction", "known_error": "Twenty-four acceptors' levels were 0.26 eV from measured ones on average, and mostly too deep, and localised holes were up to 0.8 eV too deep; formation energies were 0.5 eV off for Schottky and Frenkel pairs, nearly all in halides, and a like calculation of neutral oxygen vacancies was 0.8 eV off."}, "notes": ["Charges from +1 to −1 were calculated, in a supercell of 96 atoms whose images lie 11.2 Å apart. There, at one mean-value k-point, away from Γ, VASP relaxed seven defect structures with PBEsol, and then, with r²SCAN, the best at each charge that the defect held. A relaxation stops, often at its first step in the second functional, once it is predicted to gain under 4 meV more in the first or 8 meV in the second, and that gain is counted. One that runs out of steps may have up to 50 meV left. The size correction (after Kumagai and Oba) uses a static permittivity of 8.9 to 12.8 by axis.", "Only the nearest neighbours are listed, so longer bonds may be left out. In such a compound of V, HSE06's gap may be too wide as well as too narrow, and the levels' depths err with it. The edges' error also passes into the formation energies of charged states, and of those with a shallow or localised carrier.", "The remaining notes are on the crystal's structure and ground state.", "In our tests on thirteen oxides of pentavalent V, the gap in r²SCAN was from 13% narrower than the measured one to 30% wider, and more often wider."], "caution": "Some of these results are doubtful; see the notes after them.", "values": {"host_band_gap_eV": 4.76, "stable_charges": [0, -1], "further_charges_may_be_stable": true, "transition_levels": [{"charges": "0/-1", "above_valence_band_eV": 0.69, "below_conduction_band_eV": 4.07, "kind": "hole localised at the defect"}], "formation_energy_with_fermi_level_at_valence_band_top_eV": {"+1": 2.16, "0": 2.16, "-1": 2.85}, "formation_energy_with_fermi_level_in_mid_gap_eV": 0.47, "growth_for_these_energies": {"favours_the_defect": "most", "chemical_potentials_from_elements_at_0_K_eV": {"Mg": -5.43, "Ga": -3.57}, "in_equilibrium_with": ["O₂ gas at 1000 K and 1 bar", "solid Mg₂V₂O₇ from the Materials Project"]}, "unpaired_electrons": {"0": 1, "-1": 0}, "capture_of_a_carrier": {"charge_before": 0, "captures": "electron", "zero_phonon_line_eV": 4.07, "relaxation_energy_eV": 0.92, "mean_phonon_energy_meV": 86, "huang_rhys_factor": 10.7, "classical_barrier_to_nonradiative_capture_eV": 2.7, "emission_peak_if_radiative_eV": 3.15, "emission_width_at_300_K_eV": 0.69}}, "structure": {"cell": {"a": 5.576, "b": 8.194, "c": 6.017}, "sites": [["Ga", "4a", 0, 0, 0], ["V", "4c", 0, 0.3579, 0.25], ["O", "8f", 0, 0.238, 0.0297], ["O", "8g", 0.2338, 0.9794, 0.25]], "relaxed_in": "r²SCAN", "starting_structure": "a calculated one from the Alexandria database"}, "ground_state": {"method": "r²SCAN", "program": "our DFT code", "energy_above_hull_meV_per_atom": 0, "magnetic_order": "none"}, "notes_on_the_results": {"notes": ["Aligned by the mean electrostatic potential, HSE06's valence-band top lies 0.72 eV below r²SCAN's, and its conduction-band bottom 0.52 eV above r²SCAN's, whose gap is 3.52 eV with the supercell's settings. Unless it is said below, a deep level stays put while those edges move, so its depth changes by that edge's shift.", "At the level (0/−1) the hole is localised on a single O (one with 1 Mg and 1 V neighbours). Its energy is taken from the orbital that it empties, in the distorted cell with that orbital filled, since r²SCAN would spread it out, and moves with the valence-band top from r²SCAN to HSE06. It isn't known whether the defect can turn positive, since no starting structure put a second hole into the first one's distortion.", "At a charge of −1, it has 6 O at 2.03 to 2.07 Å, where Ga had 6 O at 1.96 to 2.00 Å. At a charge of 0 the defect has the localised hole. 55% of its orbital is on one O, with 9% on one V and 16% in all on two more O nearby. The first O's bond to V, of 1.64 Å, lengthens by 0.12 Å, and its bond to Mg, of 2.03 Å, lengthens by 0.09 Å.", "At a charge of +1 it or the atoms near it can rearrange, but the best such structure that was found misses being stable by 0.00 eV where it comes nearest: it has 6 O at 1.95 to 2.24 Å, where Ga had 6 O at 1.96 to 2.00 Å, and lies 0.5 Å off the site, and one O atom has moved 0.9 Å off its site.", "At a charge of 0 the defect can capture an electron from the conduction-band bottom, which frees 4.07 eV. The atoms then move, by 1.7 amu^½ Å in mass-weighted distance, and give 0.92 eV to phonons, so the emission peaks at 3.15 eV. Of that relaxation, 0.25 eV is the correction for the cell's size, mostly for the ions' polarisation beyond it. The motion and its forces are only those within the cell. By the forces that set off that motion, the phonons' mean energy is 86 meV, and so the Huang–Rhys factor is 11. That makes the band 0.66 eV wide at half its height in the cold, and 0.69 eV at 300 K. The two states' parabolas cross 2.7 eV up, which is the classical barrier to capture without light. Any error in HSE06's gap passes into these energies. Stiff modes rule the phonons' mean energy, so the Huang–Rhys factor is a lower bound. The electron is taken from its band's edge, though by this method it first traps itself in this crystal, by 0.61 eV, which would lower the zero-phonon line by as much. In our tests in GaN, this method's emission peaks were 0.15 to 0.9 eV too low.", "By this method a hole also traps itself in the perfect crystal, by 0.16 eV, so no more than the rest of its depth binds it to the defect.", "O₂ is taken as no richer than at 1000 K and 1 bar, and all else is at 0 K. With the Fermi level less than 1.91 eV below the conduction-band bottom its energy is below zero, so it would form until it had pushed the Fermi level back."]}, "run_times": {"this_property": ["Our DFT code, r²SCAN single point (12 atoms, 60 k-points): 12 s on 4 vCPUs (Intel Xeon).", "Our DFT code, HSE06 single point with band energies (12 atoms, 45 k-points, bands at 3 k-points): 28 s on 16 vCPUs (AMD EPYC).", "Our DFT code, r²SCAN single point with band energies (12 atoms, 180 k-points, bands at 4 k-points): 15 s on 4 vCPUs (Intel Xeon).", "Our DFT code, r²SCAN DFPT Γ-point phonons, permittivity and Born charges with their ground state (12 atoms, 60 k-points, further k-points of its own for the field's response): 12 s on 16 vCPUs (AMD EPYC).", "pydefect, finite-size charge corrections, 11 runs: 2 to 5 s each on 4 vCPUs, summing to 34 s.", "Its runs, timed or not, include those on the perfect crystal, and any on an element, but not those behind its hull of competing phases."]}}